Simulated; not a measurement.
{"formula": "Y2ZnCrO6", "space_group": "P-1", "property": "magnetic ground state among collinear orders", "method": {"name": "r²SCAN+U (U = 1 eV on Cr)", "program": "dft", "known_error": "On oxides and halides with a U in our tests, it told rightly whether a magnet has a net moment or is an antiferromagnet in 158 of 184, missed measured ordered moments by 0.3 μB on average, and gave an order to 10 of 11 that really have none. Its competing phases and elements may have used one too. Put on one zero, their energies agreed within 0.13 meV per atom in nine of ten, but about one magnetic run in fifty ended in another state."}, "notes": ["The moments are spins alone, and a site's is that within a sphere whose radius is about 0.4 of its atom's shortest bond.", "With a U, an order of the d orbitals can distort a crystal far more than it really does."], "caution": "Some of these results are doubtful; see the notes after them.", "values": {"magnetic_order": "ferromagnetic", "kind_of_order_is_decided_in_this_method": false, "net_moment_μB_per_formula_unit": 2.0, "magnetisation_T": 0.21, "site_moments_μB": {"Cr": 1.69}, "list_of_orders": [{"order": "parallel spins", "energy_meV_per_magnetic_atom": 0}, {"order": "spins opposed in half of the Cr–Cr pairs at 5.36 Å, all at 5.39 Å and 1/3 at 5.45 Å", "energy_meV_per_magnetic_atom": 2.0}, {"order": "spins opposed in all of the Cr–Cr pairs at 5.36 Å, none at 5.39 Å and 1/3 at 5.45 Å", "energy_meV_per_magnetic_atom": 2.4}, {"order": "spins opposed in all of the Cr–Cr pairs at 5.36 Å, all at 5.39 Å and 1/3 at 5.45 Å", "energy_meV_per_magnetic_atom": 2.5}]}, "structure": {"cell": {"a": 5.354, "b": 5.363, "c": 5.389, "alpha": 90.97, "beta": 119.02, "gamma": 118.95}, "sites": [["Y", "2i", 0.498, 0.2461, 0.7239], ["Zn", "1a", 0, 0, 0], ["Cr", "1g", 0, 0.5, 0.5], ["O", "2i", 0.1272, 0.8141, 0.3229], ["O", "2i", 0.137, 0.3285, 0.3266], ["O", "2i", 0.4632, 0.7378, 0.8458]], "relaxed_in": "r²SCAN+U (U = 1 eV on Cr)", "starting_structure": "a guess, made by putting other elements into a known structure and scaling its cell"}, "ground_state": {"method": "r²SCAN+U", "program": "dft", "energy_above_hull_meV_per_atom": 85}, "notes_on_the_results": {"notes": ["By their coarse meshes of k-points, the list's energies can be several meV off.", "The crystal's relaxation began in space group R-3 with 10 atoms in the primitive cell, and didn't keep that symmetry.", "The magnetic order is undecided, since the lowest states are too close to rank with confidence. The values are for one of them.", "This is the lowest state found from 17 collinear starts. The list's distances and energies, per Cr, are from rougher runs with fewer k-points, on one structure close to the final one. In the rougher runs, an opposed order at +2.0 meV per Cr has a gap in r²SCAN+U that is 0.24 eV wider than parallel spins'. The list leaves out further states, from +4.0 up.", "Parallel spins gain 124 meV per Cr by a distortion that changes the crystal's symmetry, to which an opposed order led.", "The electrons with a U may settle in several states, and this is the lowest that a search found in this cell. The orbitals with a U have less symmetry than the starting structure, and the atoms were free to follow. A run that starts from free atoms' orbitals, with high parallel spins, ends instead in a metal. That lies 19 meV per atom above the lowest state that a search of the orbitals finds, with both on a starting guess that a learned potential had relaxed and DFT hadn't.", "In our tests on oxides of tetravalent or pentavalent Cr, so narrow a gap in r²SCAN with a U was typically a quarter of HSE06's. So it may be several times too narrow, though the only one that we could set against measurement was too wide."]}}